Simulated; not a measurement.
{"formula": "MnGe2Cl6", "space_group": "C2/m", "property": "relaxed structure and formation energy", "method": {"name": "r²SCAN+U+rVV10 (U = 1.7 eV on Mn)", "program": "dft", "known_error": "On oxides and halides with a U in our tests, it missed measured formation enthalpies by 0.03 eV per atom and volumes by 2% on average. Its competing phases and elements may have used any of our builds. Put on one zero, their energies agreed within 0.13 meV per atom in nine of ten, but about one magnetic run in fifty ended in another state."}, "notes": ["A learned potential took the relaxation's first steps, and DFT finished it. No distortion of lower symmetry was looked for, except any that an order of spins or orbitals brings, so the crystal may be unstable against one.", "The hull is built from a list of measured and predicted phases of these elements, in the same method. Most of those were relaxed by a learned potential and then loosely by DFT, which in a few left the potential's cell as it was.", "The energies of the metals with a U, and of O₂, F₂ and Cl₂, each have a shift that is fitted to measured formation enthalpies.", "A label such as Cl1 counts that element's sites, in the structure's order.", "The formation energy is relative to Mn's fitted energy, diamond Ge and Cl₂'s fitted energy.", "Its gap is called direct or indirect in the zone of the magnetic cell, which is twice as large as the crystal's primitive cell and folds its bands.", "In our tests on five chlorides and bromides, the gap in r²SCAN with a U was up to 1.5 eV too narrow.", "r²SCAN+U+rVV10 can choose the wrong magnetic order, or give one to a crystal that really has none."], "caution": "Some of these results are doubtful; see the notes after them.", "values": {"formation_energy_eV_per_atom": -1.1, "energy_above_hull_meV_per_atom": 37, "band_gap_eV": 3.22, "gap_is_direct": false, "least_direct_gap_eV": 3.3, "density_g_per_cm3": 3.25, "volume_Å3_per_atom": 23.42, "magnetic_order": "antiferromagnetic", "kind_of_order_is_decided_in_this_method": true, "net_moment_μB_per_formula_unit": 0.0, "dimensions_of_bonding": 1, "is_polar": false, "nearest_neighbours_Å": {"Mn–Cl": 2.44, "Ge–Cl": 2.47}, "neighbours": {"Mn": "6 Cl (2 at 2.44 and 4 at 2.60 Å) [MnCl₆ octahedron, angles 86 to 94°]", "Ge": "5 Cl (1 at 2.47, 2 at 2.51 and 2 at 2.86 Å) [1 more Cl at 3.38 Å]", "Cl1": "1 Mn at 2.44 Å and 2 Ge at 2.86 Å", "Cl2": "2 Ge at 2.51 Å (98° apart)", "Cl3": "1 Ge at 2.47 Å and 2 Mn at 2.60 Å"}, "shortest_distances_of_other_pairs_Å": {"Mn–Mn": 3.79, "Ge–Ge": 3.79, "Mn–Ge": 3.87}, "lowest_mixture_of_other_formulas": [{"formula": "GeCl4", "space_group": "P2_1/c", "share_of_atoms": 0.556, "formation_energy_eV_per_atom": -1.065, "structure_is_from": "the Materials Project"}, {"formula": "MnCl2", "space_group": "R-3m", "share_of_atoms": 0.333, "formation_energy_eV_per_atom": -1.635, "structure_is_from": "the Materials Project"}, {"formula": "Ge", "share_of_atoms": 0.111}], "energy_above_that_mixture_meV_per_atom": 37}, "structure": {"cell": {"a": 13.597, "b": 3.792, "c": 8.187, "beta": 86.94}, "sites": [["Mn", "2a", 0, 0, 0], ["Ge", "4i", 0.3822, 0, 0.6471], ["Cl", "4i", -0.034, 0, 0.296], ["Cl", "4i", 0.2388, 0, 0.3227], ["Cl", "4i", 0.375, 0, 0.9487]], "relaxed_in": "r²SCAN+U+rVV10 (U = 1.7 eV on Mn)", "before_relaxation": {"source": "a calculated one from the Alexandria database", "space_group": "C2/m", "cell": {"a": 14.899, "b": 3.86, "c": 9.127, "beta": 102.95}, "sites": [["Mn", "2a", 0, 0, 0], ["Ge", "4i", 0.3477, 0, 0.6751], ["Cl", "4i", 0.0138, 0, 0.2717], ["Cl", "4i", 0.2698, 0, 0.3294], ["Cl", "4i", 0.3778, 0, 0.9571]]}}, "notes_on_the_results": {"notes": ["The lowest orders that were compared lie within 1 meV per magnetic atom of each other, so in this method the crystal would order only below about 10 K, if at all, unless other pairs of spins couple more strongly.", "The crystal's relaxation moved far from the starting structure.", "Through its 6 Cl, Mn shares edges with 2 Mn and 4 Ge. Through its 5 Cl, Ge shares edges with 2 Mn and 2 Ge.", "The strongest bonds, judged by their lengths, form chains, and the shortest contact between those is Ge–Cl at 3.38 Å.", "Occupations of the d shells' natural orbitals, out of 1 for each spin, with U = 1.7 eV on Mn: Mn, majority 1.00 × 4, 0.99 and minority 0.11, 0.08, 0.03 × 2, 0.02."]}, "run_times": {"relaxation_and_ground_state": ["The learned potential PET-OMat, first guess at the structure, which DFT may not use (9 atoms): 8 s on 4 vCPUs (Intel Xeon).", "r²SCAN+U+rVV10 single point, 2 runs (9 atoms, spin-polarised): 8 s (48 k-points, light settings) and 14 s (36 k-points) on 4 vCPUs.", "r²SCAN+U+rVV10 single point, 11 runs (spin-polarised, light settings): from 5 s (18 atoms, 24 k-points) to 12 s (18 atoms, 72 k-points) on 16 vCPUs, summing to 79 s.", "r²SCAN+U+rVV10 relaxation, 5 runs (spin-polarised): from 11 s (9 atoms, 48 k-points, 5 steps) to 24 s (18 atoms, 120 k-points, 2 steps) on 16 vCPUs (Intel Xeon), summing to 84 s.", "r²SCAN+U+rVV10 single point with band energies, 3 runs (18 atoms, 120 k-points, spin-polarised): from 28 s (bands at 15 k-points) to 40 s (bands at 61 k-points) on 16 vCPUs (Intel Xeon), summing to 1.8 min.", "Together these used 73 vCPU-minutes."]}}